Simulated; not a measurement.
{"formula": "K3Ca(CO3)(PO4)", "space_group": "P2_1/m", "property": "band gap", "method": {"name": "HSE06, without phonons or spin–orbit coupling, but for the values that name the coupling", "program": "dft"}, "values": {"band_gap_eV": 6.18, "gap_type": "direct", "valence_top_at": "Γ", "conduction_bottom_at": "Γ", "least_direct_gap_eV": 6.18, "band_gap_with_spin_orbit_eV": 6.18}, "structure": {"cell": {"a": 5.671, "b": 7.186, "c": 9.796, "beta": 90.84}, "sites": [["K", "2e", 0.2426, 0.25, 0.4232], ["K", "4f", 0.2568, 0.5074, 0.7645], ["Ca", "2e", 0.775, 0.25, 0.864], ["C", "2e", 0.7469, 0.25, 0.5759], ["P", "2e", 0.2884, 0.25, 0.0866], ["O", "2e", 0.1465, 0.25, 0.9511], ["O", "2e", 0.5553, 0.25, 0.6466], ["O", "2e", 0.5551, 0.25, 0.0543], ["O", "2e", 0.7373, 0.25, 0.4449], ["O", "2e", 0.9485, 0.25, 0.6398], ["O", "4f", 0.2312, 0.075, 0.1721]], "relaxed_in": "r²SCAN", "starting_structure": "a calculated one from the Materials Project"}, "ground_state": {"method": "r²SCAN", "program": "dft", "energy_above_hull_meV_per_atom": 0, "band_gap_eV": 5.06, "magnetic_order": "none"}, "notes_on_the_results": {"notes": ["Spin–orbit coupling doesn't change the gap in r²SCAN on this structure, and so is taken not to change HSE06's."], "on_the_method": {"known_error": "In our tests on 19 crystals other than halides to which it gave over 6 eV, HSE06 missed the measured gap, mostly an edge of absorption, by 0.65 eV on average, and was usually too narrow."}}, "run_times": {"this_property": ["HSE06 single point with band energies (26 atoms, 18 k-points, bands at 7 k-points): 18 s on 16 vCPUs (AMD EPYC).", "r²SCAN+SOC single point with band energies (26 atoms, 24 k-points, with a search for the band edges over many further k-points): 44 s on 16 vCPUs (Intel Xeon).", "Together these used 17 vCPU-minutes.", "Of these, the runs added for a study of the band edges with spin–orbit coupling (methods run: r²SCAN+SOC) used 12 vCPU-minutes.", "A calculation may also rest on runs that weren't added for it."]}}